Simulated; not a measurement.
{"title": "Sc dissolved in Mo₃Al", "series": ["Guests in Mo₃Al, on the Al site", "Guests in Mo₃Al, on the Mo site", "Sc in intermetallic compounds, on a host atom's site"], "method": "Plane-wave PAW DFT in our DFT code, in a neutral periodic cell of the ideal crystal, of fixed size, at 0 K, with no zero-point energy or spin–orbit coupling. The learned potential PET-MAD-S 1.6 proposed starting structures, and gives none of the values. r²SCAN relaxed them with quicker settings: a 2×2×2 k-mesh, a smearing of 0.2 eV, coarser grids, larger cores for a host's late metals, and plane waves that fade out around 390 eV. r²SCAN's energies are single points at those structures, on a 5×5×5 mesh (interpolated from a coarser one) with that cutoff at 450 eV and a search for lower electronic and magnetic states, and are extrapolated from a smearing of 0.1 eV to none. PBEsol, RPBE and optB86b-vdW gave single points on the coarse mesh, with spin only where r²SCAN has moments and with those structures stretched to each one's own lattice, and take r²SCAN's correction for the mesh.", "definitions": "A solution energy is that of putting one guest atom in the crystal, and is positive where that costs energy. The guest comes from hexagonal close-packed Sc. A removed host atom goes to a reservoir at either of two limits. Each is where the host meets that pure element (body-centred cubic Mo; face-centred cubic Al) or, if that comes first, where the other element's vacancies cost nothing. Each method has its own limits, which are named as in r²SCAN. These are outer bounds, which ignore antisites, the host's other compounds and any that the guest would form. A relaxation volume is by how much the defect would swell a free crystal, from the cell's pressure. The strain energy is roughly what that swelling would take off the solution energy, and hasn't been taken off. A route's highest saddle includes the making of any vacancy, and so is its activation energy in equilibrium, along its easiest direction. Routes and sites that aren't listed aren't compared, and may be lower.", "known_errors": "These solution energies haven't been checked against measurements. In compounds, activation energies were on average 51% off the measured ones, and 9 of 10 were too high. That misses our mark for the values. In tests, a final mesh 1.6 times as dense moved 9 solution energies by 0.03 eV on average (0.9% of their size, and 0.06 eV at most). Cells of twice the size moved 15 solution energies by 0.05 eV on average (1.4% of their size, and 0.19 eV at most). VASP in our DFT code's place moved 9 solution energies by 0.01 eV on average (0.3% of their size, and 0.03 eV at most).", "doubts": ["Some of these results are doubtful; see the notes after them."], "host": {"name": "Mo₃Al", "structure": "Cr₃Si type (A15)", "space_group": "Pm-3n (223)", "r²SCAN lattice constants, Å": [4.947, 4.947, 4.947], "r²SCAN bulk modulus, GPa": 235, "supercell": "128 sites, at least 13.99 Å from their images", "formation energy, eV per atom": {"r²SCAN": -0.26, "PBEsol": -0.24, "RPBE": -0.23, "optB86b-vdW": -0.23}, "r²SCAN mean Bader charges, e": {"Mo": -0.39, "Al": 1.18}, "r²SCAN chemical potentials, in eV from the pure elements'": {"Mo-rich": {"Mo": 0.0, "Al": -1.03}, "Al-rich": {"Mo": -0.34, "Al": 0.0}}}, "sites": {"on the Mo site": {"solution energy, eV": {"against pure Mo": {"r²SCAN": 0.52, "PBEsol": 0.49, "RPBE": 0.56, "optB86b-vdW": 0.41}, "Mo-rich": {"r²SCAN": 0.52, "PBEsol": 0.49, "RPBE": 0.56, "optB86b-vdW": 0.41}, "Al-rich": {"r²SCAN": 0.18, "PBEsol": 0.17, "RPBE": 0.25, "optB86b-vdW": 0.11}}, "agreement": "r²SCAN, PBEsol, RPBE and optB86b-vdW put its value against pure Mo from 0.41 to 0.56 eV, a spread of 29% of r²SCAN's value.", "in r²SCAN": {"guest's nearest atoms' distances, Å": {"Mo": [2.52, 2.52, 3.06, 3.06, 3.06, 3.06, 3.06, 3.06, 3.06, 3.06], "Al": [2.78, 2.78, 2.78, 2.78]}, "guest's Bader charge, e": 1.3, "guest's Bader volume, Å³": 9.8, "guest's moment, μB": 0.0, "relaxation volume, Å³": 4.6, "those distances in the perfect crystal, Å": {"Mo": [2.47, 2.47, 3.03, 3.03, 3.03, 3.03, 3.03, 3.03, 3.03, 3.03], "Al": [2.77, 2.77, 2.77, 2.77]}, "guest's distance from the site, Å": 0.0, "largest move of a host atom, Å": 0.05, "strain energy of the fixed cell, eV": 0.01, "atoms around the guest (x y z from it, Å)": "Mo -2.52 0.00 0.00; Mo 2.52 0.00 0.00; Al -1.24 0.00 -2.49; Al 1.24 2.49 0.00; Al 1.24 -2.49 0.00; Al -1.24 0.00 2.49; Mo 1.26 1.24 -2.50; Mo -1.26 2.50 -1.24; Mo -1.26 -2.50 1.24; Mo 1.26 -1.24 2.50; Mo 1.26 -1.24 -2.50; Mo -1.26 2.50 1.24; Mo -1.26 -2.50 -1.24; Mo 1.26 1.24 2.50"}}, "on the Al site": {"solution energy, eV": {"against pure Al": {"r²SCAN": 1.86, "PBEsol": 1.71, "RPBE": 1.75, "optB86b-vdW": 1.6}, "Mo-rich": {"r²SCAN": 0.83, "PBEsol": 0.76, "RPBE": 0.83, "optB86b-vdW": 0.69}, "Al-rich": {"r²SCAN": 1.86, "PBEsol": 1.71, "RPBE": 1.75, "optB86b-vdW": 1.6}}, "agreement": "r²SCAN, PBEsol, RPBE and optB86b-vdW put its value against pure Al from 1.60 to 1.86 eV, a spread of 14% of r²SCAN's value.", "in r²SCAN": {"guest's nearest atoms' distances, Å": {"Mo": [2.81, 2.81, 2.81, 2.81, 2.81, 2.81, 2.81, 2.81, 2.81, 2.81, 2.81, 2.81]}, "guest's Bader charge, e": 1.35, "guest's Bader volume, Å³": 9.4, "guest's moment, μB": 0.0, "relaxation volume, Å³": 5.9, "those distances in the perfect crystal, Å": {"Mo": [2.77, 2.77, 2.77, 2.77, 2.77, 2.77, 2.77, 2.77, 2.77, 2.77, 2.77, 2.77]}, "guest's distance from the site, Å": 0.0, "largest move of a host atom, Å": 0.05, "strain energy of the fixed cell, eV": 0.01, "atoms around the guest (x y z from it, Å)": "Mo 0.00 2.52 -1.24; Mo 1.24 0.00 -2.52; Mo 0.00 -2.52 1.24; Mo 2.52 -1.24 0.00; Mo -2.52 1.24 0.00; Mo -1.24 0.00 2.52; Mo -2.52 -1.24 0.00; Mo 2.52 1.24 0.00; Mo 0.00 2.52 1.24; Mo 1.24 0.00 2.52; Mo 0.00 -2.52 -1.24; Mo -1.24 0.00 -2.52"}}}, "compared": {"Mo-rich": {"lowest of these sites": {"r²SCAN": "Mo site", "PBEsol": "Mo site", "RPBE": "Mo site", "optB86b-vdW": "Mo site"}, "each route's highest saddle over the guest on its lowest site, eV": {"by Mo vacancies": {"r²SCAN": 6.59, "PBEsol": 6.54, "RPBE": 6.02, "optB86b-vdW": 6.27}}}, "Al-rich": {"lowest of these sites": {"r²SCAN": "Mo site", "PBEsol": "Mo site", "RPBE": "Mo site", "optB86b-vdW": "Mo site"}, "each route's highest saddle over the guest on its lowest site, eV": {"by Mo vacancies": {"r²SCAN": 6.24, "PBEsol": 6.22, "RPBE": 5.72, "optB86b-vdW": 5.96}}}}, "notes_on_the_results": {"doubts": ["The route by Mo vacancies has doubts, which its own record lists."]}, "run_times": ["r²SCAN relaxation of the perfect supercell, in our DFT code (128 atoms): 73 s on 16 vCPUs (AMD EPYC).", "r²SCAN single points at the full cutoff, on the fine mesh with a search for lower electronic states, and on the coarse mesh, in our DFT code, 3 runs (128 atoms): 38 to 46 s each on one H100.", "single points in PBEsol, RPBE, optB86b-vdW, in our DFT code, 3 runs (128 atoms): 12 to 24 s each on one H100.", "relaxations of a reference crystal or molecule in each functional, in our DFT code, 8 runs (1 to 8 atoms): 5 to 21 s each on 8 vCPUs (AMD EPYC).", "a search for single sites' forms with the learned potential PET-MAD-S 1.6, which only proposes structures, 2 runs (128 atoms): 84 to 95 s each on 4 vCPUs (AMD EPYC).", "r²SCAN relaxations of one site, in our DFT code, 2 runs (128 atoms): 161 to 206 s each on 8 vCPUs (AMD EPYC 9755)."]}